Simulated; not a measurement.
{"formula": "Co3Se8", "space_group": "R-3", "property": "plasma frequency and Fermi velocity", "method": {"name": "r²SCAN", "program": "The DFT code and BoltzTraP2 26.3.1", "known_error": "In our tests on 28 metals, its plasma frequencies missed the measured ones by 13% in the median and were mostly too high, most of all in the magnets Fe and FeSn, at 1.7 and 2.6 times the measured."}, "notes": ["BoltzTraP2 interpolated the bands from 1378 irreducible k-points. The sums over the Fermi surface are at 300 K, without spin–orbit coupling. The plasma frequency is Drude's, unscreened. All electrons are taken to have one mean free path λ, which isn't calculated. Correlations that make electrons heavier are left out.", "These are the figures of the magnetic order that is given, and can change much with that order.", "The remaining notes are on the crystal's structure and ground state.", "Without a U, r²SCAN can turn an insulating sulfide or selenide with moments into a metal, as r²SCAN did GaV₄S₈ in our tests, though most such metals had no gap in HSE06 either.", "r²SCAN can give a metal moments that are too large, or that the real one lacks, and can choose the wrong order."], "caution": "Some of these results are doubtful; see the notes after them.", "values": {"plasma_frequency_eV": 1.48, "rms_fermi_velocity_1e5_m_per_s": 3.3, "resistivity_times_mean_free_path_1e-16_ohm_m2": 78.6, "lowest_plasma_frequency_eV": 1.14, "highest_plasma_frequency_eV": 1.63, "resistivity_times_mean_free_path_along_best_axis_1e-16_ohm_m2": 65.6, "resistivity_times_mean_free_path_along_worst_axis_1e-16_ohm_m2": 131, "spin_polarisation_of_current_percent": 100}, "structure": {"cell": {"a": 8.32, "c": 9.986}, "sites": [["Co", "9d", 0.5, 0, 0.5], ["Se", "6c", 0, 0, 0.123], ["Se", "18f", 0.0088, 0.2601, 0.3715]], "relaxed_in": "r²SCAN", "starting_structure": "a calculated one, made by putting other elements into a structure from the Materials Project or the Crystallography Open Database and relaxing it with the learned potential PET-OMat"}, "ground_state": {"method": "r²SCAN", "program": "dft", "energy_above_hull_meV_per_atom": 11, "magnetic_order": "ferromagnetic"}, "notes_on_the_results": {"notes": ["The plasma frequency is 1.63 eV in the ab plane and 1.14 along c, with a root mean square of 1.48.", "The resistivity times λ is 65.6 × 10⁻¹⁶ Ω m² in the ab plane and 131 along c, with a harmonic mean of 78.6.", "The mean plasma frequency is 1.48 eV for the majority spin and 0.00 eV for the minority spin, which add in squares. In these sums the two spins have 0.14 and 0.00 states per eV and atom. With one relaxation time, the current's spin polarisation is 100%, in favour of the majority spin.", "In this method it has few carriers, whose number rests on a slight overlap of the bands, so these figures are only rough."]}, "run_times": {"this_property": ["r²SCAN single point with band energies, 8 runs (11 atoms, 432 k-points, spin-polarised): from 22 s (bands at 178 k-points) to 63 s (bands at 689 k-points) on 16 vCPUs (AMD EPYC), summing to 6.1 min.", "BoltzTraP2, band interpolation and Boltzmann transport, 4 runs (11 atoms, 6 bands): from 4 s (178 irreducible k-points) to 12 s (1,378 irreducible k-points) on 4 vCPUs (AMD EPYC), summing to 26 s.", "Together these used 1.7 vCPU-hours."]}}